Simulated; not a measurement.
{"series": "Substitutes for P, and its vacancy, at the perfect 60° dislocation (Ga core) in GaP", "what_changes": "the defect", "about": "These values are gathered from the members' own records, and the series may have further members that aren't given here. A pair of members is compared in the methods that have both. The methods disagree on it if two put it in opposite orders, each by more than any stated margin, and it's otherwise too close to tell if one is within that margin. Signs are counted likewise. A percentage is null where the mean size is within the margin. Agreement between methods doesn't show that they're right.", "quantities": [{"quantity": "the binding energy at the best place found, with the Fermi level at mid-gap unless a note says otherwise, in eV (positive for attraction)", "methods_and_checks": ["Plane-wave PAW DFT, on periodic arrays of dislocations 1 to 4 nm apart. r²SCAN relaxed the structures, and the other methods are single points. This kind of calculation missed its small check against measurements. In Si, r²SCAN binds neutral O 44% and neutral B 90% more strongly than measured, and neutral Au 53% more weakly, though measurements average over sites. A weaker check of sites, mostly against images of nitride alloys, passed with 9 of 10: in eight cases in GaN, AlN and diamond (four from one experiment) r²SCAN puts the solute on the observed side of the core, as its size alone would, and in GaN it picks the dislocation that gathers more Al, but not the one that gathers more Mg. Binding energies in other hosts, and the charge levels, are unchecked."], "members": [{"member": "vacancy", "note": "Its charge is −1 at the core and +1 in the perfect crystal. Its record lists doubts.", "r²SCAN": 2.44, "HSE06": 2.3, "dielectric-dependent r²SCAN hybrid": 2.39}, {"member": "C", "note": "Its charge is −1 at the core and −1 in the perfect crystal. Its record lists doubts.", "r²SCAN": 0.64, "HSE06": 0.66, "dielectric-dependent r²SCAN hybrid": 0.68}, {"member": "N", "r²SCAN": 0.89, "HSE06": 0.91, "dielectric-dependent r²SCAN hybrid": 0.93}, {"member": "O", "note": "Its charge is −1 at the core and +1 in the perfect crystal. Its record lists doubts.", "r²SCAN": 1.82, "HSE06": 1.6, "dielectric-dependent r²SCAN hybrid": 1.78}, {"member": "Si", "note": "Its charge is −1 at the core and −1 in the perfect crystal. Its record lists doubts.", "r²SCAN": 0.74, "HSE06": 0.78, "dielectric-dependent r²SCAN hybrid": 0.76}, {"member": "S", "note": "Its charge is 0 at the core and +1 in the perfect crystal.", "r²SCAN": 0.36, "HSE06": 0.23, "dielectric-dependent r²SCAN hybrid": 0.31}, {"member": "Ga", "note": "Its charge is −2 at the core and −1 in the perfect crystal. Its record lists doubts.", "r²SCAN": 1.56, "HSE06": 1.58, "dielectric-dependent r²SCAN hybrid": 1.57}, {"member": "Ge", "note": "Its charge is −1 at the core and −1 in the perfect crystal. Its record lists doubts.", "r²SCAN": 0.86, "HSE06": 0.91, "dielectric-dependent r²SCAN hybrid": 0.88}, {"member": "As", "r²SCAN": 0.3, "HSE06": 0.31, "dielectric-dependent r²SCAN hybrid": 0.3}, {"member": "Se", "note": "Its charge is +1 at the core and +1 in the perfect crystal. Its record lists doubts.", "r²SCAN": 0.11, "HSE06": 0.08, "dielectric-dependent r²SCAN hybrid": 0.12}, {"member": "In", "note": "Its charge is −1 at the core and −1 in the perfect crystal. The guest has left its site and is bonded to P, as when it changes places with a neighbour, both at the core and in the perfect crystal. Its record lists doubts.", "r²SCAN": 1.72, "HSE06": 1.79, "dielectric-dependent r²SCAN hybrid": 1.77}, {"member": "Sb", "r²SCAN": 0.95, "HSE06": 0.94, "dielectric-dependent r²SCAN hybrid": 0.96}, {"member": "Te", "note": "Its charge is +1 at the core and +1 in the perfect crystal. Its record lists doubts.", "r²SCAN": 0.64, "HSE06": 0.6, "dielectric-dependent r²SCAN hybrid": 0.65}, {"member": "Bi", "r²SCAN": 1.21, "HSE06": 1.19, "dielectric-dependent r²SCAN hybrid": 1.23}], "agreement": {"margin": 0.03, "all methods": {"on_each_member's_sign": {"agree": 14, "disagree": 0}, "on_each_pair's_order": {"agree": 84, "disagree": 2, "too_close_to_tell": 5}}, "HSE06 against r²SCAN": {"on_each_member's_sign": {"agree": 14, "disagree": 0}, "on_each_pair's_order": {"agree": 84, "disagree": 2, "too_close_to_tell": 5}, "mean_difference": -0.0257, "mean_absolute_difference_as_percent_of_the_mean_size": 5.8, "mean_absolute_difference_in_changes_between_members_as_percent_of_their_mean_size": 11.8}, "dielectric-dependent r²SCAN hybrid against r²SCAN": {"on_each_member's_sign": {"agree": 14, "disagree": 0}, "on_each_pair's_order": {"agree": 86, "disagree": 0, "too_close_to_tell": 5}, "mean_difference": 0.00643, "mean_absolute_difference_as_percent_of_the_mean_size": 2.6, "mean_absolute_difference_in_changes_between_members_as_percent_of_their_mean_size": 4.7}}}]}